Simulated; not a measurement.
{"formula": "Y2Pd2In", "space_group": "Cmmm", "property": "orbital make-up of the electronic states", "method": {"name": "r²SCAN, with Löwdin's projections of the states", "program": "our DFT code", "known_error": "In our tests on 61 crystals, our DFT code and VASP agreed within 0.05 eV on a centre and 1 point on a share nine times in ten, but another choice of orbitals often changes a share by 10 to 60% of itself, and typically moves a centre by 0.1 eV, or by 0.3 for an early metal's d and 0.7 for a metal's p."}, "notes": ["Our DFT code projects the states on free atoms' orbitals, made orthogonal by Löwdin's method, and our own script averages over energy, so counts and shares are approximate.", "A shell's centre is the mean energy of the middle 80% of its filled states, over all its element's atoms, and its marks are the means around their 10% and 90% points. Its count includes its share of the bonds, so a formally empty shell has one too.", "Energies are from the Fermi level, and states are counted down to −12 eV, or −17 for Y 4d, In 5s and In 5p. A shell may have gaps between its marks, so its centre is a mean and needn't be a level. Weight in a distant band can pull a mark far out, and the centre too.", "Densities of states are of both spins, and are converged to about 5%, except beside narrow peaks and in dips. Those at the Fermi level are averaged over about 0.1 eV, so beside a steep edge they take in its tail.", "The rest of the states lies in shells that aren't named, such as most elements' outer s, or in no orbital, as between the atoms. Most metals' empty p shells aren't projected on, so their neighbours' counts and shares take in part of that weight.", "The d shell of Y is wide enough to take in part of the neighbours' states, so its weight in the filled states and at the Fermi level can be too high.", "These states are calculated without spin–orbit coupling, which would split In 5p."], "caution": "The crystal's structure or ground state is in some doubt; see the notes after the results.", "values": {"filled_shells": {"Y 4d": {"electrons_per_atom": 1.9, "centre_eV": -2.39, "lower_mark_eV": -4.8, "upper_mark_eV": -0.3}, "Pd 4d": {"electrons_per_atom": 9.3, "centre_eV": -3.42, "lower_mark_eV": -4.4, "upper_mark_eV": -2.2}, "In 5s": {"electrons_per_atom": 1.2, "centre_eV": -5.69, "lower_mark_eV": -7.1, "upper_mark_eV": -2.4}, "In 5p": {"electrons_per_atom": 2.3, "centre_eV": -2.02, "lower_mark_eV": -4.8, "upper_mark_eV": -0.4}}, "states_at_the_fermi_level_per_eV_per_atom": 0.46, "mean_states_per_eV_per_atom_in_ranges_from_the_fermi_level": {"−1.5 to 0 eV": 0.53, "−0.3 to 0 eV": 0.45, "0 to 0.3 eV": 0.47, "0 to 1.5 eV": 0.58}, "shares_at_the_fermi_level_percent": {"Y 4d": 52, "In 5p": 21, "Pd 4d": 9, "In 5s": 1, "the rest": 17}, "states_at_the_fermi_level_per_eV_per_atom_of_its_element": {"Y 4d": 0.59, "Pd 4d": 0.11, "In 5s": 0.024, "In 5p": 0.47}}, "structure": {"cell": {"a": 4.134, "b": 14.85, "c": 3.668}, "sites": [["Y", "4i", 0, 0.1341, 0], ["Pd", "4j", 0, 0.3112, 0.5], ["In", "2c", 0.5, 0, 0.5]], "relaxed_in": "r²SCAN", "starting_structure": "a calculated one from the Alexandria database"}, "ground_state": {"method": "r²SCAN", "program": "our DFT code", "energy_above_hull_meV_per_atom": 26, "magnetic_order": "none"}, "notes_on_the_results": {"notes": ["Within 1.5 eV of the Fermi level the density of states, per eV and atom and averaged over about 0.1 eV, is highest (0.68) at +0.60 eV. Within 1.5 eV of the Fermi level it is lowest (0.43) at −0.85 eV.", "The remaining notes are on the crystal's structure and ground state.", "The crystal lies 26 meV per atom above another structure of this formula, one from the Materials Project in space group P4/mbm."]}, "run_times": {"this_property": ["Our DFT code, r²SCAN single point with density of states (5 atoms, 810 k-points, 5,202-point k-mesh for the density of states): 17 s on 16 vCPUs (AMD EPYC)."]}}